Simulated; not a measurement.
{"formula": "InGa2N3", "space_group": "Cmc2_1", "property": "Raman spectrum", "method": {"name": "harmonic modes at Γ, from force constants, Born charges and Raman tensors by perturbation theory in r²SCAN, with Placzek's formula for a powder's areas at 532 nm and 300 K, off resonance", "program": "The DFT code, with our own scripts for the modes, their symmetries and their areas", "known_error": "In our tests on 40 insulators, half of 110 measured Raman lines were met within 1.4%, and nine in ten within 7%; the line of largest area was the one that is measured strongest in 8 of 10 crystals (whose spectra we took from memory), and no efficiency was set against a measured one."}, "notes": ["Strongest means of largest area. Widths aren't calculated, and a narrow line may stand taller.", "Only a few kinds of bond are examined in naming a mode's motion, so it may also stretch others.", "Stability away from Γ wasn't calculated.", "The remaining notes are on the crystal's structure and ground state.", "The gap in r²SCAN is typically 20 to 30% too narrow, by our tests."], "caution": "Some of these results are doubtful; see the notes after them.", "values": {"lines_allowed_by_symmetry": 33, "strongest_line_cm-1": 557, "strongest_line_percent_of_area": 29, "strongest_line_efficiency_1e-9_per_cm_per_sr": 180, "total_efficiency_1e-9_per_cm_per_sr": 620, "lines": [{"frequency_cm-1": 114, "symmetry": "A2", "area_percent_of_strongest": 4, "kinetic_energy_and_motion": "In 65%, Ga 26%"}, {"frequency_cm-1": 118, "symmetry": "A1", "area_percent_of_strongest": 4, "kinetic_energy_and_motion": "In 56%, Ga 35%"}, {"frequency_cm-1": 155, "symmetry": "B2", "area_percent_of_strongest": "<1", "kinetic_energy_and_motion": "In 85%"}, {"frequency_cm-1": 162, "symmetry": "A1", "area_percent_of_strongest": "<1", "kinetic_energy_and_motion": "In 55%, Ga 40%"}, {"frequency_cm-1": 179, "symmetry": "B2", "area_percent_of_strongest": "<1", "kinetic_energy_and_motion": "In 48%, Ga 46%"}, {"frequency_cm-1": 191, "symmetry": "A2", "area_percent_of_strongest": "<1", "kinetic_energy_and_motion": "Ga 73%, In 20%"}, {"frequency_cm-1": 201, "symmetry": "B1", "area_percent_of_strongest": "<1", "kinetic_energy_and_motion": "Ga 67%, In 28%"}, {"frequency_cm-1": 208, "symmetry": "A2", "area_percent_of_strongest": "<1", "kinetic_energy_and_motion": "Ga 95%"}, {"frequency_cm-1": 215, "symmetry": "A1", "area_percent_of_strongest": "<1", "kinetic_energy_and_motion": "Ga 56%, In 41%"}, {"frequency_cm-1": 219, "symmetry": "B1", "area_percent_of_strongest": "<1", "kinetic_energy_and_motion": "Ga 70%, In 26%"}, {"frequency_cm-1": 252, "symmetry": "B2", "area_percent_of_strongest": "<1", "kinetic_energy_and_motion": "Ga 85%"}, {"frequency_cm-1": 263, "symmetry": "A1", "area_percent_of_strongest": 5, "kinetic_energy_and_motion": "Ga 95%"}, {"frequency_cm-1": 268, "symmetry": "A2", "area_percent_of_strongest": "<1", "kinetic_energy_and_motion": "Ga 87%"}, {"frequency_cm-1": 272, "symmetry": "B1", "area_percent_of_strongest": "<1", "kinetic_energy_and_motion": "Ga 94%"}, {"frequency_cm-1": 307, "symmetry": "B2", "area_percent_of_strongest": "<1", "kinetic_energy_and_motion": "Ga 88%"}, {"frequency_cm-1": 478, "symmetry": "A1", "area_percent_of_strongest": 48, "kinetic_energy_and_motion": "N 89%"}, {"frequency_cm-1": 513, "symmetry": "B2", "area_percent_of_strongest": 14, "kinetic_energy_and_motion": "N 90%"}, {"frequency_cm-1": 517, "symmetry": "B1", "area_percent_of_strongest": 17, "kinetic_energy_and_motion": "N 86%; stretches Ga–N"}, {"frequency_cm-1": 520, "symmetry": "A1", "area_percent_of_strongest": 50, "kinetic_energy_and_motion": "N 91%"}, {"frequency_cm-1": 521, "symmetry": "A2", "area_percent_of_strongest": 58, "kinetic_energy_and_motion": "N 91%"}, {"frequency_cm-1": 533, "symmetry": "B2", "area_percent_of_strongest": 4, "kinetic_energy_and_motion": "N 92%"}, {"frequency_cm-1": 557, "symmetry": "A1", "area_percent_of_strongest": 100, "kinetic_energy_and_motion": "N 95%"}, {"frequency_cm-1": 569, "symmetry": "B2", "area_percent_of_strongest": 3, "kinetic_energy_and_motion": "N 97%"}, {"frequency_cm-1": 582, "symmetry": "A1", "area_percent_of_strongest": 14, "kinetic_energy_and_motion": "N 94%; stretches Ga–N"}, {"frequency_cm-1": 598, "symmetry": "B1", "area_percent_of_strongest": 2, "kinetic_energy_and_motion": "N 95%; stretches Ga–N"}, {"frequency_cm-1": 609, "symmetry": "A2", "area_percent_of_strongest": 6, "kinetic_energy_and_motion": "N 95%; stretches Ga–N"}, {"frequency_cm-1": 611, "symmetry": "B2", "area_percent_of_strongest": 2, "kinetic_energy_and_motion": "N 93%; stretches Ga–N"}, {"frequency_cm-1": 618, "symmetry": "A2", "area_percent_of_strongest": "<1", "kinetic_energy_and_motion": "N 93%; stretches Ga–N"}, {"frequency_cm-1": 651, "symmetry": "A1", "area_percent_of_strongest": 4, "kinetic_energy_and_motion": "N 97%; stretches Ga–N"}, {"frequency_cm-1": 658, "symmetry": "B1", "area_percent_of_strongest": 1, "kinetic_energy_and_motion": "N 97%; stretches Ga–N"}, {"frequency_cm-1": 659, "symmetry": "B1", "area_percent_of_strongest": 1, "kinetic_energy_and_motion": "N 98%; stretches Ga–N"}, {"frequency_cm-1": 660, "symmetry": "A2", "area_percent_of_strongest": "<1", "kinetic_energy_and_motion": "N 98%; stretches Ga–N"}, {"frequency_cm-1": 669, "symmetry": "B2", "area_percent_of_strongest": "<1", "kinetic_energy_and_motion": "N 99%; stretches Ga–N"}], "optical_modes_by_where_symmetry_allows_them": {"Raman": "8A2", "Raman and infrared": "9A1 + 7B1 + 9B2"}, "mean_electronic_permittivity": 6.14}, "measured": ["Measured on InGa2N3 (alloy, P63mc): electronic permittivity 5.48 (film, NIR-UV spectroscopic ellipsometry)."], "structure": {"cell": {"a": 9.919, "b": 5.72, "c": 5.335}, "sites": [["In", "4a", 0, 0.1751, 0], ["Ga", "8b", 0.1705, 0.3366, 0.4968], ["N", "4a", 0, 0.1926, 0.5935], ["N", "8b", 0.1804, 0.3467, 0.1304]], "relaxed_in": "r²SCAN", "starting_structure": "a calculated one from the Materials Project"}, "ground_state": {"method": "r²SCAN", "program": "dft", "energy_above_hull_meV_per_atom": 12, "magnetic_order": "none"}, "notes_on_the_results": {"notes": ["In the vibration at 557 cm⁻¹, with the largest move of an atom taken as 0.1 Å, the first-order changes of length include −0.03 to +0.06 Å for Ga–N (1.95 to 1.96 Å long) and −0.07 to −0.05 Å for In–N (2.16 to 2.17 Å long).", "For the three strongest lines, the sites with at least 15% of the kinetic energy are: N1 (57%) and N2 (39%) in the A1 line at 557 cm⁻¹; N2 (82%) in the A2 line at 521 cm⁻¹; N2 (70%) and N1 (20%) in the A1 line at 520 cm⁻¹. An element's sites are numbered in the structure's order.", "With a least direct gap of only 1.39 eV in r²SCAN, the Raman strengths are rough, and in our test a gap of 1.2 eV gave ZnO the wrong strongest line. They grow fast as a gap narrows, so any error in the gap shows in them, and a laser of 2.33 eV that is near the real gap, or above it, gives other strengths, by resonance.", "Polar modes are given at their transverse frequencies, with only the Raman area that is scattered within about 15 cm⁻¹ of those. Their longitudinal and oblique waves scatter at other frequencies, up to 704 cm⁻¹, and are left out of the lines, the total and the shares."]}, "run_times": {"this_property": ["r²SCAN DFPT Γ-point phonons, permittivity and Born charges with their ground state (12 atoms, 144 k-points, 576-point k-mesh for the density and further k-points of its own for the field's response): 6.2 min on 4 vCPUs (AMD EPYC).", "r²SCAN DFPT Raman tensors and χ⁽²⁾ with their ground state (12 atoms, 80 k-points, 1,100-point k-mesh for the density and further k-points of its own for the field's response): 16 min on 16 vCPUs (AMD EPYC).", "Together these used 4.7 vCPU-hours."]}}